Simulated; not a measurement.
{"formula": "TaNiIr", "space_group": "P6_3/mmc", "property": "plasma frequency and Fermi velocity", "method": {"name": "r²SCAN", "program": "The DFT code and BoltzTraP2 26.3.1", "known_error": "In our tests on 28 metals, its plasma frequencies missed the measured ones by 13% in the median and were mostly too high, most of all in the magnets Fe and FeSn, at 1.7 and 2.6 times the measured."}, "notes": ["BoltzTraP2 interpolated the bands from 210 irreducible k-points. The sums over the Fermi surface are at 300 K, without spin–orbit coupling. The plasma frequency is Drude's, unscreened. All electrons are taken to have one mean free path λ, which isn't calculated. Correlations that make electrons heavier are left out."], "values": {"plasma_frequency_eV": 2.97, "rms_fermi_velocity_1e5_m_per_s": 4.78, "resistivity_times_mean_free_path_1e-16_ohm_m2": 28.1, "lowest_plasma_frequency_eV": 2.54, "highest_plasma_frequency_eV": 3.68, "resistivity_times_mean_free_path_along_best_axis_1e-16_ohm_m2": 18.1, "resistivity_times_mean_free_path_along_worst_axis_1e-16_ohm_m2": 38.9}, "structure": {"cell": {"a": 4.248, "c": 5.357}, "sites": [["Ta", "2c", "1/3", "2/3", 0.25], ["Ni", "2d", "1/3", "2/3", 0.75], ["Ir", "2a", 0, 0, 0]], "relaxed_in": "r²SCAN", "starting_structure": "a calculated one from the Alexandria database"}, "ground_state": {"method": "r²SCAN", "program": "dft", "energy_above_hull_meV_per_atom": 33, "magnetic_order": "none"}, "notes_on_the_results": {"notes": ["The plasma frequency is 2.54 eV in the ab plane and 3.68 along c, with a root mean square of 2.97. On their own k-mesh, these sums have 0.21 states per eV and atom at the Fermi level.", "The resistivity times λ is 38.9 × 10⁻¹⁶ Ω m² in the ab plane and 18.1 along c, with a harmonic mean of 28.1."]}, "run_times": {"this_property": ["r²SCAN single point with band energies, 3 runs (6 atoms, 648 k-points): from 13 s (bands at 80 k-points) to 18 s (bands at 320 k-points) on 4 vCPUs (AMD EPYC), summing to 46 s.", "BoltzTraP2, band interpolation and Boltzmann transport, 2 runs (6 atoms): 5 s (5 bands, 80 irreducible k-points) and 8 s (6 bands, 210 irreducible k-points) on 4 vCPUs (AMD EPYC).", "Together these used 3.9 vCPU-minutes."]}}